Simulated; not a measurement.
{"formula": "V5CoIr4", "space_group": "P4/mmm", "property": "optical response and colour of a metal", "method": {"name": "r²SCAN", "program": "dft", "known_error": "In our tests on 21 metals, its reflectance near 633 nm missed the measured one by 4 percentage points in the median, but by 19 to 28 in copper, TiN and AuAl₂, and in an earlier test by 38 in VN."}, "notes": ["The spectrum is that of independent particles, without local fields or spin–orbit coupling. The free electrons' damping isn't calculated, but taken as 0.1 eV. The transitions between bands are smeared by 0.1 eV, and their lifetimes, which would smooth peaks and dips, are left out.", "A reflectance is a flat surface's at normal incidence, and the colour is that of its mirror reflection in daylight. They and ε are means over polarisations. The film is free-standing and has that mean ε, and the sunlight is AM1.5G. The sphere is far smaller than the wavelength, and a value for a range is a mean over photon energy.", "These are the figures of the magnetic order that is given, and can change much with that order. The plasma energy and colour can be far off if the moments are false.", "The lowest plasmon is taken as the first energy at which ε₁ rises through zero with an ε₂ under 2, or under 5 if that zero is sharp. The strongest peak of energy loss can lie far higher. Over 8 eV ε₁ often grazes zero, so the plasmon can be many eV wide, and another zero could have counted. Its energy hasn't been tested against measurement.", "The remaining notes are on the crystal's structure and ground state.", "r²SCAN puts the magnetic metals Cr, Fe and Co too low in energy beside many of their compounds, so one that has been made can seem unstable, most of all where that element is among its competing phases.", "r²SCAN can give a metal moments that are too large, or that the real one lacks, and can choose the wrong order."], "caution": "The crystal's structure or ground state is in some doubt; see the notes after the results.", "structure": {"cell": {"a": 2.768, "c": 17.467}, "sites": [["V", "1a", 0, 0, 0], ["V", "2g", 0, 0, 0.2066], ["V", "2g", 0, 0, 0.4107], ["Co", "1d", 0.5, 0.5, 0.5], ["Ir", "2h", 0.5, 0.5, 0.1017], ["Ir", "2h", 0.5, 0.5, 0.3123]], "relaxed_in": "r²SCAN", "starting_structure": "a calculated one from the Alexandria database"}, "values": {"unscreened_plasma_energy_of_free_electrons_eV": 5.13, "least_unscreened_plasma_energy_over_polarisations_eV": 2.88, "polarisation_of_plasmon_and_onset": "across c", "lowest_plasmon_eV": 12.87, "interband_onset_eV": null, "reflectance_percent": {"450 nm": 62, "550 nm": 59, "633 nm": 58, "650 nm": 58}, "permittivity_at_633_nm": {"ε1": 8.9, "ε2": 33}, "interband_ε2": {"0.5 eV": 78, "0.75 eV": 50, "1 eV": 29, "1.25 eV": 28, "1.5 eV": 32, "2 eV": 33, "3 eV": 30, "5 eV": 11}, "colour_CIELAB": {"L*": 81, "a*": 0, "b*": -2, "C*": 2}, "sunlight_absorbed_by_an_opaque_piece_percent": 38, "daylight_through_a_10_nm_film_percent": 12, "width_of_hyperbolic_range_eV": 0.0, "absorption_of_a_small_sphere_in_water_um2_per_um3": {"400 to 700 nm": 7.6, "700 to 1350 nm": 4.0}, "mean_interband_ε2_from_800_to_2500_nm": 39}, "ground_state": {"method": "r²SCAN", "program": "dft", "energy_above_hull_meV_per_atom": 79, "magnetic_order": "ferrimagnetic", "kind_of_order_is_decided_in_this_method": false}, "notes_on_the_results": {"notes": ["The free electrons' plasma energy is 5.13 eV (5.9 across c and 2.9 along c). The plasmon is given for light polarised across c, where the crystal conducts best. That polarisation's ε₁ first rises through zero at 1.06 eV, but with an ε₂ of 30 that is too damped to count as a plasmon. The lowest zero that is sharp, or has little loss, is the plasmon at 12.87 eV.", "Up to 8 eV, the mean ε₂ of the transitions between bands has a local peak of 35 at 2.5 eV. For light polarised across c, the ε₂ of the transitions between bands is already over 1 at 0.3 eV, the lowest energy that is looked at, so no onset is given. A clear window, in which it stays under 1 just above the plasmon, is looked for only where the plasmon lies under 5 eV.", "At 633 nm, depending on the polarisation, it reflects 60% across c and 55% along c, a contrast of 5 points.", "The absorption of a small sphere of it in water has no strong, clear peak between 0.5 and 5 eV, but rises to 43 μm² per μm³ by 5 eV. The sphere's plasmon needs ε₁ near −3.5 and a small ε₂.", "From 0.3 eV, the lowest energy that is looked at, to 0.53 eV, ε₁ is negative for one polarisation and positive for another, and that is the widest of several such stretches. But to count as hyperbolic it has to be larger in size than ε₂ in both, and no such range is 0.05 eV wide. Within that stretch it comes nearest at 0.32 eV, where ε is −279 + 154i across c and 59 + 156i along c.", "The remaining notes are on the crystal's structure and ground state.", "The magnetic order is undecided, since the lowest states are too close to rank with confidence."]}, "run_times": {"this_property": ["r²SCAN single point with independent-particle optics (10 atoms, 676 k-points, 338-point k-mesh for the optics, 173 bands, k·p interpolation between the k-points, spin-polarised): 5.2 min on 4 vCPUs (AMD EPYC)."]}}